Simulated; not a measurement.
{"formula": "Rb2TlYCl6", "space_group": "P2_1/c", "property": "refractive index and optical absorption", "method": {"name": "r²SCAN with spin–orbit coupling, by independent particles, with the shift that would give HSE06's gap without the coupling, and without excitons, local fields or phonons", "program": "dft", "known_error": "In our tests it missed 15 measured gaps of compounds of Tl, Pb or Bi by 0.4 eV on average, mostly too low, and eight refractive indices were 4% too high."}, "notes": ["Each transition is smeared by 0.1 eV, which limits how well an onset is placed.", "In our tests on five halides of Tl or Pb, HSE06's gap with the coupling was 0.4 to 1.0 eV narrower than the measured one.", "The remaining notes are on the crystal's structure and ground state.", "The gap of a halide in r²SCAN+rVV10 is typically 25 to 35% too narrow, by our tests.", "With spin–orbit coupling a gap in r²SCAN+rVV10 is usually too narrow, so it needn't be nearer the real one than the gap without."], "values": {"refractive_index_at_long_wavelengths": 1.73, "electronic_permittivity": 2.98, "refractive_index_at_589_nm": 1.76, "refractive_index_at_589_nm_by_polarisation": {"at 28° from a": 1.75, "at 61° from c": 1.76, "along b": 1.77}, "birefringence_at_long_wavelengths": 0.013, "birefringence_at_589_nm": 0.015, "abbe_number": 30, "onset_of_direct_absorption_at_1_per_μm_eV": 4.94, "onset_above_band_gap_eV": 0.04, "onset_of_direct_absorption_at_10_per_μm_eV": 5.1, "direct_absorption_at_589_nm_per_μm": 0, "efficiency_of_an_ideal_solar_cell_0.5_μm_thick_by_direct_absorption_percent": 0.0}, "structure": {"cell": {"a": 7.378, "b": 8.145, "c": 12.744, "beta": 122.61}, "sites": [["Rb", "4e", 0.2119, 0.0838, 0.7483], ["Tl", "2a", 0, 0, 0], ["Y", "2d", 0.5, 0, 0.5], ["Cl", "4e", 0.1567, 0.1673, 0.4518], ["Cl", "4e", 0.2772, 0.723, 0.4354], ["Cl", "4e", 0.3914, 0.0458, 0.269]], "relaxed_in": "r²SCAN+rVV10", "starting_structure": "a calculated one from the Alexandria database"}, "ground_state": {"method": "r²SCAN+rVV10", "program": "dft", "energy_above_hull_meV_per_atom": 23, "magnetic_order": "none"}, "notes_on_the_results": {"notes": ["Every transition is moved up by 0.60 eV, which without the coupling would make the least direct gap 5.30 eV, as in HSE06. The coupling narrows r²SCAN's least direct gap by 0.37 eV, to 4.33 eV, which the shift makes 4.93 eV. It narrows r²SCAN's band gap by 0.37 eV, and the same change turns the 5.28 eV in HSE06 into 4.91 eV.", "The polarisations' onsets lie close together: their spread, from where one reaches 1 per μm to where all do, is 0.02 eV.", "Up to 12 eV, the mean ε₂, smoothed by 0.1 eV, has peaks of 1.7 at 5.3 eV, 4.7 at 7.0 eV and 3.5 at 10.1 eV.", "Without the coupling, by the same functional and shift, absorption would reach 1 per μm at 5.33 eV, which is 0.05 eV above its band gap of 5.28 eV; the index at 589 nm would be 1.75; the Abbe number would be 31.8; a film's efficiency would be 0.0%."]}, "run_times": {"this_property": ["r²SCAN single point (20 atoms, 18 k-points): 32 s on 4 vCPUs (Intel Xeon).", "r²SCAN single point (20 atoms, 60 k-points): 8 s on 16 vCPUs (AMD EPYC).", "r²SCAN single point with band energies, 3 runs (20 atoms, 18 k-points): from 5 s (bands at 11 k-points) to 18 s (bands at 70 k-points) on 16 vCPUs (AMD EPYC), summing to 30 s.", "HSE06 single point with band energies (20 atoms, 12 k-points, bands at 8 k-points): 29 s on 16 vCPUs (AMD EPYC).", "r²SCAN+SOC single point with band energies (20 atoms, 18 k-points, with a search for the band edges over many further k-points): 19 s on 16 vCPUs (AMD EPYC).", "r²SCAN+SOC single point with independent-particle optics (20 atoms, 36 k-points, 288-point k-mesh for the optics, 412 bands): 5.4 min on 16 vCPUs (AMD EPYC).", "r²SCAN single point with independent-particle optics (20 atoms, 36 k-points, 288-point k-mesh for the optics, 206 bands): 55 s on 16 vCPUs (AMD EPYC).", "r²SCAN single point with independent-particle optics (20 atoms, 36 k-points, 206 bands, k·p interpolation between the k-points): 2.2 min on 4 vCPUs (Intel Xeon).", "Together these used 2.3 vCPU-hours."]}}